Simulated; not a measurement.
{"formula": "Ag2SiSe3", "space_group": "P2_1/c", "property": "point defect", "of": {"defect": "Se on Si's site"}, "method": {"name": "HSE06 supercell at one k-point, with the atoms held where r²SCAN left them after a search in PBEsol, and corrected for its size", "program": "VASP 6.6.1, with our DFT code for the band gap and the permittivities, and pydefect 0.10.1 for the correction"}, "notes": ["Charges from +2 to −2 were calculated, in a supercell of 48 atoms whose images lie 9.8 Å apart. There, at one mean-value k-point, away from Γ, VASP relaxed 19 defect structures with PBEsol, and then, with r²SCAN, the best at each charge that the defect held. A relaxation stops, often at its first step in the second functional, once it is predicted to gain under 4 meV more in the first or 8 meV in the second, and that gain is counted. One that runs out of steps may have up to 50 meV left. The size correction (after Kumagai and Oba) uses a static permittivity of 10.3 to 12.2 by axis.", "Only the nearest neighbours are listed, so longer bonds may be left out.", "The remaining notes are on the crystal's structure and ground state.", "r²SCAN puts Cu's and Ag's filled d levels too high, so such a compound's gap is typically 0.6 to 1.1 eV too narrow, and can close."], "caution": "Some of these results are doubtful; see the notes after them.", "structure": {"cell": {"a": 6.865, "b": 6.967, "c": 13.838, "beta": 117.86}, "sites": [["Ag", "4e", 0.013, 0.1344, 0.3654], ["Ag", "4e", 0.266, 0.5412, 0.7605], ["Si", "4e", 0.341, 0.6551, 0.4993], ["Se", "4e", 0.0387, 0.7473, 0.8476], ["Se", "4e", 0.3448, 0.1772, 0.0239], ["Se", "4e", 0.3874, 0.6964, 0.1523]], "relaxed_in": "r²SCAN", "starting_structure": "a guess, made by putting other elements into another crystal's structure, and relaxing or resizing it with learned potentials"}, "values": {"host_band_gap_eV": 1.68, "stable_charges": [0, -1, -2], "further_charges_may_be_stable": true, "transition_levels": [{"charges": "0/-1", "above_valence_band_eV": 1.02, "below_conduction_band_eV": 0.66}, {"charges": "-1/-2", "above_valence_band_eV": 1.05, "below_conduction_band_eV": 0.63}]}, "ground_state": {"method": "r²SCAN", "program": "our DFT code", "energy_above_hull_meV_per_atom": 18, "magnetic_order": "none"}, "notes_on_the_results": {"notes": ["VASP then ran HSE06 on three of the defect's structures and on the perfect cell, with the atoms held. Those are the states that were stable in r²SCAN or might become so, and the hybrid hasn't tested any other charge. The valence-band top is the perfect cell's highest level, moved by r²SCAN's step from its k-point to the true top, and the gap of 1.7 eV is HSE06's by our DFT code.", "As the Fermi level rises through the gap, the defect's charge goes from 0 to −1, then −2. (0/−1) lies 1.02 eV above the valence-band top and 0.66 eV below the conduction-band bottom. (−1/−2) lies 1.05 eV above the valence-band top and 0.63 eV below the conduction-band bottom. No positive state was found to be stable in the gap.", "Counting from the valence-band top, the study from r²SCAN's energies, in the same gap, has (0/−1) at 0.99 eV; (−1/−2) at 1.09 eV.", "At a charge of 0, it has 3 Se at 2.36 to 2.60 Å, where Si had 4 Se at 2.24 to 2.34 Å (of which 1 Se is now 2.97 Å away), and lies 0.3 Å off the site, and one Ag atom has moved 0.8 Å towards the defect's site. At a charge of −1, with one unpaired electron and 71% of the atoms' spin on two Se, it has 3 Se at 2.38 to 2.88 Å, where Si had 4 Se at 2.24 to 2.34 Å (of which 1 Se is now 3.02 Å away), and lies 0.7 Å off the site, and one Ag atom has moved 1.0 Å towards the defect's site. At a charge of −2, it has 3 Se at 2.43 to 2.82 Å and 1 Ag at 2.80 Å, where Si had 4 Se at 2.24 to 2.34 Å (of which 1 Se is now 3.70 Å away), and lies 1.0 Å off the site, and one Ag atom has moved 1.4 Å towards the defect's site.", "The study in r²SCAN has this doubt. By a count of its electrons it could be a donor, but no run at a positive charge gave a state that is counted. r²SCAN's valence band lies above HSE06's, and may cover a donor level. So any level near that band may be wrong, and a positive charge may be stable.", "The charge −1 is stable by only 0.02 eV, which is within this method's error, so it may not be stable at all.", "The remaining notes are on the crystal's structure and ground state.", "An estimate puts this formula's other structure higher. It rests on a stored DFT result in our DFT code's r²SCAN+rVV10, shifted by a fit to the scale of our DFT code's r²SCAN. Only the shift depends on a structure that a learned potential relaxed."], "on_the_method": {"known_error": "This sort of defect wasn't checked systematically, but donors' levels deeper than 0.1 eV were 0.3 eV from measured ones on average, and anion vacancies' 0.5 eV."}}, "run_times": {"this_property": ["Our DFT code, r²SCAN single point (24 atoms, 18 k-points): 22 s on 4 vCPUs (AMD EPYC).", "Our DFT code, HSE06 single point with band energies (24 atoms, 36 k-points, bands at 3 k-points): 8.3 min on 32 vCPUs (AMD EPYC).", "Our DFT code, r²SCAN single point with band energies (24 atoms, 36 k-points, bands at 4 k-points): 13 s on 16 vCPUs (AMD EPYC).", "Our DFT code, r²SCAN DFPT Γ-point phonons, permittivity and Born charges with their ground state (24 atoms, 48 k-points, further k-points of its own for the field's response): 8.9 min on 16 vCPUs (AMD EPYC).", "pydefect, finite-size charge corrections, 17 runs: 2 to 4 s each on 4 vCPUs (AMD EPYC), summing to 49 s.", "Its runs, timed or not, include those on the perfect crystal, and the semilocal search for the defect's structures."]}}